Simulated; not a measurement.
{"formula": "YFePt6", "space_group": "P4/mmm", "property": "optical response and colour of a metal", "method": {"name": "r²SCAN", "program": "dft", "known_error": "In our tests on 21 metals, its reflectance near 633 nm missed the measured one by 4 percentage points in the median, but by 19 to 28 in copper, TiN and AuAl₂, and in an earlier test by 38 in VN."}, "notes": ["The spectrum is that of independent particles, without local fields or spin–orbit coupling. The free electrons' damping isn't calculated, but taken as 0.1 eV. The transitions between bands are smeared by 0.1 eV, and their lifetimes, which would smooth peaks and dips, are left out.", "A reflectance is a flat surface's at normal incidence, and the colour is that of its mirror reflection in daylight. They and ε are means over polarisations. The film is free-standing and has that mean ε, and the sunlight is AM1.5G. The sphere is far smaller than the wavelength, and a value for a range is a mean over photon energy.", "These are the figures of the magnetic order that is given, and can change much with that order. The plasma energy and colour can be far off if the moments are false.", "The lowest plasmon is taken as the first energy at which ε₁ rises through zero with an ε₂ under 2, or under 5 if that zero is sharp. The strongest peak of energy loss can lie far higher. Over 8 eV ε₁ often grazes zero, so the plasmon can be many eV wide, and another zero could have counted. Its energy hasn't been tested against measurement.", "The remaining notes are on the crystal's structure and ground state.", "r²SCAN puts the magnetic metals Cr, Fe and Co too low in energy beside many of their compounds, so one that has been made can seem unstable, most of all where that element is among its competing phases.", "r²SCAN can give a metal moments that are too large, or that the real one lacks, and can choose the wrong order."], "values": {"unscreened_plasma_energy_of_free_electrons_eV": 4.2, "least_unscreened_plasma_energy_over_polarisations_eV": 3.85, "polarisation_of_plasmon_and_onset": "across c", "lowest_plasmon_eV": 22.45, "interband_onset_eV": null, "reflectance_percent": {"450 nm": 60, "550 nm": 62, "633 nm": 60, "650 nm": 59}, "permittivity_at_633_nm": {"ε1": 3.3, "ε2": 32}, "interband_ε2": {"0.5 eV": 36, "0.75 eV": 42, "1 eV": 41, "1.25 eV": 38, "1.5 eV": 40, "2 eV": 33, "3 eV": 19, "5 eV": 8.5}, "colour_CIELAB": {"L*": 83, "a*": -1, "b*": 1, "C*": 1}, "sunlight_absorbed_by_an_opaque_piece_percent": 38, "daylight_through_a_10_nm_film_percent": 13, "width_of_hyperbolic_range_eV": 0.0, "absorption_of_a_small_sphere_in_water_um2_per_um3": {"400 to 700 nm": 10, "700 to 1350 nm": 3.4}, "mean_interband_ε2_from_800_to_2500_nm": 40}, "structure": {"cell": {"a": 4.007, "c": 7.956}, "sites": [["Y", "1a", 0, 0, 0], ["Fe", "1b", 0, 0, 0.5], ["Pt", "1c", 0.5, 0.5, 0], ["Pt", "1d", 0.5, 0.5, 0.5], ["Pt", "4i", 0, 0.5, 0.2678]], "relaxed_in": "r²SCAN", "starting_structure": "a calculated one from the Alexandria database"}, "ground_state": {"method": "r²SCAN", "program": "dft", "energy_above_hull_meV_per_atom": 20, "magnetic_order": "ferromagnetic"}, "notes_on_the_results": {"notes": ["The free electrons' plasma energy is 4.20 eV (4.4 across c and 3.8 along c). The plasmon is given for light polarised across c, where the crystal conducts best. That polarisation's ε₁ first rises through zero at 0.65 eV, but with an ε₂ of 45 that is too damped to count as a plasmon. The lowest zero that is sharp, or has little loss, is the plasmon at 22.45 eV.", "Up to 8 eV, the mean ε₂ of the transitions between bands has a local peak of 43 at 0.8 eV. For light polarised across c, the ε₂ of the transitions between bands is already over 1 at 0.3 eV, the lowest energy that is looked at, so no onset is given. A clear window, in which it stays under 1 just above the plasmon, is looked for only where the plasmon lies under 5 eV.", "The absorption of a small sphere of it in water has no strong, clear peak between 0.5 and 5 eV, but rises to 62 μm² per μm³ by 5 eV. The sphere's plasmon needs ε₁ near −3.5 and a small ε₂.", "From 0.55 eV to 0.65 eV, ε₁ is negative for one polarisation and positive for another, and that is the widest of several such stretches. But to count as hyperbolic it has to be larger in size than ε₂ in both, and no such range is 0.05 eV wide. Within that stretch it comes nearest at 0.60 eV, where ε is −6.0 + 46i across c and 7.2 + 47i along c."]}, "run_times": {"this_property": ["r²SCAN single point with independent-particle optics (8 atoms, 648 k-points, 324-point k-mesh for the optics, 150 bands, k·p interpolation between the k-points, spin-polarised): 3.4 min on 4 vCPUs (AMD EPYC)."]}}